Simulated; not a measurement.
{"formula": "Ti3B2", "space_group": "P4/mbm", "property": "surface energy and work function", "of": {"face": "(1 1 0)", "terminations": ["2 Ti, with Ti at 0.61 Å beneath it as cut", "Ti, with B at 0.65 Å beneath it as cut"]}, "method": {"name": "r²SCAN on a slab", "program": "dft", "known_error": "In our r²SCAN tests on four faces of Fe and Ni, work functions were 0.25 to 1.0 eV too low, and Fe's mean surface energy matched measurement; other magnets' are untested."}, "notes": ["The slab was started in the crystal's magnetic order, and no other was tried at the face.", "The surface stress is rough: in our test on one face of a metal, it went from 0.8 to 1.9 N/m with the mesh and the thickness.", "The moments are sizes, for each element's outermost atoms, however deep those lie. Each is within a sphere whose radius is about 0.4 of its atom's shortest bond, so a change in that bond at the face changes the value by that alone.", "The cut breaks 43.4 Ti–Ti (2.75 to 3.14 Å) and 28.9 Ti–B (2.47 to 2.48 Å) bonds per nm², for the two new faces together.", "The slab's two sides differ, so its energy and stress are their means, and any pair of numbers is in the order of the terminations.", "The slab is bare and stoichiometric. A learned potential (PET-OMat) chose its cut and starting positions, from which r²SCAN relaxed it, with its middle held. A reconstruction may have been missed, and no other thickness was tried.", "The remaining notes are on the crystal's structure and ground state.", "r²SCAN can give a metal moments that are too large, or that the real one lacks, and can choose the wrong order."], "caution": "Some of these results are doubtful; see the notes after them.", "values": {"mean_surface_energy_J_per_m2": 2.87, "work_function_eV": [3.19, 3.6], "mean_tensile_surface_stress_averaged_over_directions_N_per_m": 3.3, "outer_atoms_move_out_from_slab_middle_A": [{"Ti": 0.0}, {"Ti": -0.23}], "moment_within_spheres_of_topmost_atoms_μB": [{"Ti": 1.15}, {"Ti": 0.79}], "their_moment_within_spheres_in_the_crystal_μB": [{"Ti": 0.87}, {"Ti": 0.0}]}, "structure": {"cell": {"a": 6.048, "c": 3.235}, "sites": [["Ti", "2a", 0, 0, 0], ["Ti", "4h", 0.1791, 0.6791, 0.5], ["B", "4g", 0.3968, 0.8968, 0]], "relaxed_in": "r²SCAN", "starting_structure": "a calculated one from the Open Quantum Materials Database", "slab": {"atoms": 60, "thickness_A": 12.8, "surface_cell": {"a": 6.47, "b": 8.55, "gamma": 90.0}}}, "ground_state": {"method": "r²SCAN", "program": "dft", "energy_above_hull_meV_per_atom": 77, "magnetic_order": "antiferromagnetic"}, "notes_on_the_results": {"notes": ["Those differ slightly, which adds to the error of any difference between the runs, and can by itself fail a check.", "Another cut of this face gives 2.73 J/m²."]}, "run_times": {"this_property": ["The learned potential PET-OMat, first guess at the structure, which DFT may not use (20 atoms): 8 s on 4 vCPUs (Intel Xeon).", "The learned potential PET-OMat, screening and relaxations of candidate slabs, 5 runs: from 30 s (at most 96 atoms, 1 face) to 2.9 min (at most 96 atoms, 8 faces) on 16 vCPUs, summing to 7.2 min.", "r²SCAN relaxation in a fixed cell, 4 runs (spin-polarised, cell with vacuum, 5 steps): from 77 s (40 atoms, 36 k-points) to 3.3 min (60 atoms, 30 k-points) on 16 vCPUs, summing to 8.5 min.", "r²SCAN single point, 7 runs (spin-polarised): from 25 s (20 atoms, 891 k-points) to 2.6 min (60 atoms, 63 k-points, cell with vacuum) on 16 vCPUs, summing to 9.3 min.", "r²SCAN relaxation in a fixed cell (40 atoms, 36 k-points, spin-polarised, cell with vacuum, 5 steps): 8.3 min on 16 vCPUs (AMD EPYC).", "Together these used 8.9 vCPU-hours.", "These runs were for 4 cuts of its faces together."]}}